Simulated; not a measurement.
{"formula": "Ca2MgAsP", "space_group": "Cmc2_1", "property": "elastic stiffness", "method": {"name": "r²SCAN, from the stresses under strains of about 1% with the atoms relaxed, at 0 K", "program": "dft", "known_error": "In our tests of r²SCAN on semiconductors and insulators without moments, the bulk modulus was typically 6% from the measured one (167 crystals), and the shear modulus 4%, mostly too high (57)."}, "notes": ["The constants are the independent ones, in Voigt's notation, with x along a and y in the plane of a and b.", "The first three moduli are a polycrystal's, as Hill's means of Reuss's and Voigt's bounds, and they give the sound speeds and the Debye temperature. The hydrostatic bulk modulus is a single crystal's, in the limit of zero pressure. The minimum conductivity is Cahill's estimate of what vibrations alone would carry in the same solid fully disordered, at high temperature, and isn't the crystal's.", "An elastically stable crystal can still have unstable vibrations.", "The remaining notes are on the crystal's structure and ground state.", "The gap in r²SCAN is typically 20 to 30% too narrow, by our tests."], "values": {"bulk_modulus_GPa": 50.8, "shear_modulus_GPa": 33.8, "young_modulus_GPa": 83.1, "poisson_ratio": 0.23, "elastically_stable": true, "elastic_constants_GPa": {"C11": 117, "C12": 31.4, "C13": 31.0, "C22": 89.4, "C23": 31.3, "C33": 72.0, "C44": 30.9, "C55": 42.4, "C66": 38.2}, "density_g_per_cm3": 2.85, "hydrostatic_bulk_modulus_GPa": 49.9, "bulk_modulus_bounds_GPa": [49.9, 51.7], "shear_modulus_bounds_GPa": [33.1, 34.6], "universal_anisotropy_index": 0.27, "bulk_over_shear_modulus": 1.5, "young_moduli_along_x_y_z_GPa": [99.2, 72.7, 57.3], "linear_compressibilities_along_x_y_z_per_TPa": [4.39, 6.42, 9.21], "longitudinal_sound_speed_km_per_s": 5.8, "transverse_sound_speed_km_per_s": 3.44, "mean_sound_speed_km_per_s": 3.81, "debye_temperature_K": 391, "minimum_lattice_thermal_conductivity_W_per_m_K": 0.84}, "structure": {"cell": {"a": 4.219, "b": 15.943, "c": 7.286}, "sites": [["Ca", "4a", 0, 0.0388, 0], ["Ca", "4a", 0, 0.2051, 0.35], ["Mg", "4a", 0, 0.4016, 0.1576], ["As", "4a", 0, 0.4375, 0.7951], ["P", "4a", 0, 0.1755, 0.7465]], "relaxed_in": "r²SCAN", "starting_structure": "a calculated one from the Open Quantum Materials Database"}, "ground_state": {"method": "r²SCAN", "program": "dft", "energy_above_hull_meV_per_atom": 0, "magnetic_order": "none"}, "run_times": {"this_property": ["r²SCAN relaxation in a fixed cell for the elastic constants, 6 runs (10 atoms, 80 k-points): from 11 s (3 steps) to 17 s (4 steps) on 16 vCPUs (AMD EPYC), summing to 84 s.", "r²SCAN relaxation in a fixed cell for the elastic constants (10 atoms, 80 k-points, 3 steps): 36 s on 4 vCPUs (AMD EPYC).", "Together these used 25 vCPU-minutes."]}}